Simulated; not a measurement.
{"formula": "IrPdSb", "space_group": "P4/nmm", "property": "relaxed structure and formation energy", "method": {"name": "r²SCAN", "program": "our DFT code", "known_error": "On compounds other than oxides and halides in our tests, it missed measured formation enthalpies by 0.06 eV per atom and volumes by 1.6% on average. Its competing phases and elements may have used any of our builds. Put on one zero, their energies agreed within 0.13 meV per atom in nine of ten, but about one magnetic run in fifty ended in another state."}, "notes": ["A learned potential took the relaxation's first steps, and DFT finished it. No distortion of lower symmetry was looked for, except any that an order of spins or orbitals brings, so the crystal may be unstable against one.", "The values with spin–orbit coupling rest on a further run, with no atom moved. All the others leave it out. In our tests on six compounds, our DFT code and VASP differed by 0.01 eV per atom on average in the coupling's effect on the formation energy.", "The hull is built from a list of measured and predicted phases of these elements, in the same method. Most of those were relaxed by a learned potential and then loosely by DFT, which in a few left the potential's cell as it was.", "In our tests the cohesive energies of 22 transition metals missed by 0.4 eV per atom on average, and a compound carries its elements' errors in proportion.", "The states at the Fermi level are averaged over about 0.1 eV.", "The formation energy is relative to fcc Ir, fcc Pd (ferromagnetic in r²SCAN, unlike the real metal; the moments lower that metal by about 10 meV per Pd atom) and rhombohedral Sb.", "Our list of phases has no other structure of this formula, so none was compared."], "values": {"formation_energy_eV_per_atom": -0.242, "energy_above_hull_meV_per_atom": 100, "cohesive_energy_eV_per_atom": 4.83, "band_gap_eV": 0.0, "states_at_fermi_level_per_eV_per_atom": 0.17, "unenhanced_sommerfeld_coefficient_mJ_per_K2_per_mol_of_atoms": 0.39, "density_g_per_cm3": 13.01, "volume_Å3_per_atom": 17.88, "magnetic_order": "none", "formation_energy_with_spin_orbit_eV_per_atom": -0.215, "band_gap_with_spin_orbit_eV": 0.0, "states_at_fermi_level_with_spin_orbit_per_eV_per_atom": 0.2, "dimensions_of_bonding": 3, "is_polar": false, "nearest_neighbours_Å": {"Pd–Sb": 2.59, "Ir–Sb": 2.64}, "neighbours": {"Ir": "4 Sb at 2.64 Å, 4 Ir at 2.88 Å and 4 Pd at 2.99 Å [cuboctahedron]", "Pd": "5 Sb (1 at 2.59 and 4 at 2.93 Å) and 4 Ir at 2.99 Å", "Sb": "5 Pd (1 at 2.59 and 4 at 2.93 Å) and 4 Ir at 2.64 Å"}, "shortest_distances_of_other_pairs_Å": {"Pd–Pd": 3.55}, "lowest_mixture_of_other_formulas": [{"formula": "Pd8Sb3", "space_group": "R-3c", "share_of_atoms": 0.458, "formation_energy_eV_per_atom": -0.45, "structure_is_from": "the Materials Project"}, {"formula": "IrSb2", "space_group": "P2_1/c", "share_of_atoms": 0.312, "formation_energy_eV_per_atom": -0.434, "structure_is_from": "the Materials Project"}, {"formula": "Ir", "share_of_atoms": 0.229}], "energy_above_that_mixture_meV_per_atom": 100}, "structure": {"origin_choice": 2, "cell": {"a": 4.076, "c": 6.457}, "sites": [["Ir", "2a", 0.75, 0.25, 0], ["Pd", "2c", 0.25, 0.25, 0.3397], ["Sb", "2c", 0.25, 0.25, 0.741]], "relaxed_in": "r²SCAN", "before_relaxation": {"source": "a calculated one from the Alexandria database", "space_group": "P4/nmm", "origin_choice": 2, "cell": {"a": 4.104, "c": 6.507}, "sites": [["Ir", "2a", 0.75, 0.25, 0], ["Pd", "2c", 0.25, 0.25, 0.3385], ["Sb", "2c", 0.25, 0.25, 0.7396]]}}, "notes_on_the_results": {"notes": ["No lower state came from starting with parallel spins.", "Its electrons could fill whole bands, but these overlap the next by at least 1.76 eV."]}, "run_times": {"relaxation_and_ground_state": ["The learned potential PET-MAD, first guess at the structure, which DFT may not use (6 atoms): 11 s on 4 vCPUs (AMD EPYC).", "Our DFT code, r²SCAN single point, 5 runs (6 atoms): from 5 s (96 k-points, spin-polarised) to 10 s (294 k-points, spin-polarised, light settings) on 4 vCPUs, summing to 37 s.", "Our DFT code, r²SCAN relaxation (6 atoms, 384 k-points, 7 steps): 19 s on 4 vCPUs (Intel Xeon).", "Our DFT code, r²SCAN relaxation (6 atoms, 810 k-points, 4 steps): 5 s on 16 vCPUs (Intel Xeon).", "Our DFT code, r²SCAN single point with band energies (6 atoms, 392 k-points, bands at 193 k-points): 13 s on 4 vCPUs (Intel Xeon).", "Our DFT code, r²SCAN single point with density of states (6 atoms, 245 k-points, 1,960-point k-mesh for the density of states): 7 s on 4 vCPUs (AMD EPYC).", "Our DFT code, r²SCAN+SOC single point with density of states (6 atoms, 245 k-points, 1,960-point k-mesh for the density of states): 19 s on 16 vCPUs (Intel Xeon).", "Together these used 12 vCPU-minutes."]}}